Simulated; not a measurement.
{"formula": "KMgAs", "space_group": "P4/nmm", "property": "refractive index and optical absorption", "method": {"name": "r²SCAN+rVV10 by independent particles, moved to HSE06's gap, without excitons, local fields, phonons or spin–orbit coupling", "program": "dft", "known_error": "In our tests on 54 crystals with direct gaps over 1.2 eV, it missed the refractive index measured below the gap by 3% on average, while Abbe numbers were about a quarter too high, and absorption near the edge was often only half the measured."}, "notes": ["The onsets share the error of HSE06's gap. In our tests on 150 semiconductors to which it gave 1 to 4 eV, HSE06 missed the measured gap by 0.3 eV on average, and was up to about 1 eV too narrow in ionic ones.", "The remaining notes are on the crystal's structure and ground state.", "The gap in r²SCAN+rVV10 is typically 20 to 30% too narrow, by our tests."], "caution": "Some of these results are doubtful; see the notes after them.", "structure": {"origin_choice": 2, "cell": {"a": 4.531, "c": 7.699}, "sites": [["K", "2c", 0.25, 0.25, 0.3595], ["Mg", "2a", 0.75, 0.25, 0], ["As", "2c", 0.25, 0.25, 0.8081]], "relaxed_in": "r²SCAN+rVV10", "starting_structure": "a calculated one from the Materials Project"}, "values": {"refractive_index_at_long_wavelengths": 2.52, "electronic_permittivity": 6.35, "refractive_index_at_589_nm": 2.89, "refractive_index_at_589_nm_by_polarisation": {"across c": 2.94, "along c": 2.79}, "birefringence_at_long_wavelengths": 0.042, "birefringence_at_589_nm": 0.154, "abbe_number": null, "onset_of_direct_absorption_at_1_per_μm_eV": 2.1, "onset_above_band_gap_eV": 0.09, "onset_of_direct_absorption_at_10_per_μm_eV": 3.13, "direct_absorption_at_589_nm_per_μm": 1.0, "efficiency_of_an_ideal_solar_cell_0.5_μm_thick_by_direct_absorption_percent": 18.9}, "ground_state": {"method": "r²SCAN+rVV10", "program": "dft", "energy_above_hull_meV_per_atom": 0, "magnetic_order": "none"}, "notes_on_the_results": {"notes": ["Every transition is moved up by 0.21 eV, which makes the least direct gap 2.06 eV, as in HSE06. The band gap in HSE06 is 2.02 eV, and without phonons nothing is absorbed between the two.", "The transition across r²SCAN+rVV10's least direct gap, at Γ, is allowed: its Kane energy 2|p|²/m is 6.11 eV, as a mean over polarisations (9.2 across c and 0.00 along c). That is summed over the 2 transitions within about 0.03 eV of the lowest.", "Some polarisation reaches 1 per μm at 2.08 eV, and at 2.52 eV all of them do, a spread of 0.44 eV. By axis, it is first reached at 2.08 eV across c and 2.52 eV along c.", "Up to 9 eV, the mean ε₂, smoothed, has a peak of 16 at 4.2 eV.", "Light of 589 nm lies above the direct gap, so the index there is the real part of a complex one, which we haven't tested and which can change fast with the wavelength. The mean index rises by 0.2838 from 656 to 486 nm, for an Abbe number of 6.7, which doesn't count, since the crystal absorbs at or near those wavelengths.", "Sunlight (AM1.5G) offers 14.2 mA/cm² above the band gap of 2.02 eV, of which a film 500 nm thick on a mirror, with no reflection at its front, absorbs 12.0. With only the radiative loss of a perfect absorber with that gap, a film's efficiency would be 18.9%.", "Spin–orbit coupling, which is left out, narrows the band gap by 0.08 eV, and may move the onsets by as much."]}, "run_times": {"this_property": ["HSE06 single point with band energies (6 atoms, 75 k-points, bands at 1 k-point): 15 s on 16 vCPUs (AMD EPYC).", "r²SCAN+rVV10 single point with independent-particle optics, 2 runs (6 atoms, 100 k-points): 9 s (1 k-point for the optics, 12 empty bands) and 58 s (30 empty bands) on 4 vCPUs (AMD EPYC).", "Together these used 8.5 vCPU-minutes."]}}